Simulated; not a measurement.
{"formula": "TaMnFeGe", "space_group": "F-43m", "property": "large polarons", "method": {"name": "r²SCAN, by Fröhlich's model and Feynman's solution of it, from the band masses, the Born charges and the vibrations at Γ", "program": "dft", "known_error": "In our tests on six simple semiconductors and halides, the electrons' coupling lay within 20% of the value that follows from measurements in five (listed by Devreese, arXiv:cond-mat/0004497) and was half of it in CuCl (whose measured phonon we took from memory), and holes, edges of d or f bands and compounds of Pb, Bi or Po weren't tested."}, "notes": ["Spin–orbit coupling is left out. Where an edge is made of the levels of Ta, other than s levels, it can change that carrier's mass severalfold, and the other values change with the mass.", "Masses are in electron masses, at the polar phonons' energy from each band edge, and α is the Fröhlich coupling. The model leaves out short-range forces, which can trap a carrier whatever its α.", "The remaining notes are on the crystal's structure and ground state.", "r²SCAN puts the magnetic metals Cr, Fe and Co too low in energy beside many of their compounds, so one that has been made can seem unstable, most of all where that element is among its competing phases.", "In an intermetallic compound, boride, carbide or silicide of a transition metal, the gap in r²SCAN can be too wide as well as too narrow."], "caution": "Some of these results are doubtful; see the notes after them.", "structure": {"cell": {"a": 5.872}, "sites": [["Ta", "4a", 0, 0, 0], ["Mn", "4c", 0.25, 0.25, 0.25], ["Fe", "4d", 0.75, 0.75, 0.75], ["Ge", "4b", 0.5, 0.5, 0.5]], "relaxed_in": "r²SCAN", "starting_structure": "a calculated one from the Open Quantum Materials Database"}, "values": {"electron_frohlich_coupling": 0.221, "electron_polaron_binding_meV": 9.4, "electron_polaron_mass_m_e": 0.42, "hole_frohlich_coupling": 0.269, "hole_polaron_binding_meV": 11, "hole_polaron_mass_m_e": 0.66, "mean_longitudinal_polar_phonon_meV": 42}, "ground_state": {"method": "r²SCAN", "program": "dft", "energy_above_hull_meV_per_atom": 171, "magnetic_order": "none"}, "notes_on_the_results": {"notes": ["ε∞ is 27.86 and ε₀ is 61.5, and 1/ε∞ − 1/ε₀, as a mean over directions, is 0.0196. The longitudinal polar modes that screen most lie at about 43 meV.", "Electrons, at X: the conductivity mass is 0.41, and α uses ⟨√m⟩² = 0.39. Summed over the polar modes, α is 0.22, and with a mean phonon of 42 meV the length √(ħ/2mω) is 15.1 Å. The polaron is bound by 9.4 meV, and its mass is 0.42. By direction and band, the masses run from about 0.28 to 0.94 or more, so one mass stands for them only roughly.", "Holes, at Γ: the conductivity mass is 0.63, and α uses ⟨√m⟩² = 0.59, over 3 bands. Summed over the polar modes, α is 0.27, and with a mean phonon of 42 meV the length √(ħ/2mω) is 12.4 Å. The polaron is bound by 11.5 meV, and its mass is 0.66.", "Each band within 0.12 eV of an edge is calculated out to 0.4 Å⁻¹ from it, and interpolated smoothly between the calculated directions. The conductivity mass is from the carriers' mean squared speed in those bands, by Boltzmann's weights. Their kT is set to two fifths of the phonons' energy, so that a parabolic band's current would be carried at that energy.", "For the coupling and the range of masses, a band is taken as a parabola in each direction, which understates α and the polaron's mass where it flattens further out. Where it doesn't reach the phonons' energy, the parabola is fitted where it comes nearest to that, and is rough. In the coupling, a split-off band counts by its Boltzmann factor at 300 K, or is left out if it's over 0.04 eV away and flat in some direction. A polaron's mass is the conductivity mass times the factor that Feynman's whole solution gives for the ellipsoid that best fits its band.", "With so narrow a calculated gap, ε∞ and a light band's mass can be far off, and the polarons' values with them."]}, "run_times": {"this_property": ["r²SCAN DFPT Γ-point phonons, permittivity and Born charges with their ground state (4 atoms, 9×9×9 k-mesh, further k-points of its own for the field's response): 66 s on 4 vCPUs (Intel Xeon).", "r²SCAN single point with band energies, 2 runs (4 atoms, 432 k-points): 9 s (bands at 56 k-points) and 12 s (bands at 49 k-points) on 4 vCPUs (Intel Xeon).", "Together these used 5.8 vCPU-minutes."]}}